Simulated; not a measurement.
{"formula": "Mn2AsPO7", "space_group": "Cm", "property": "phonon spectrum", "method": {"name": "harmonic phonons by finite displacements in r²SCAN+U", "program": "Our DFT code for the forces and phonopy 4.13 for the interpolation, with our own scripts for the force constants and sums", "known_error": "In our tests of r²SCAN, 11 of 136 crystals with a measured structure had an imaginary mode, and in 7 crystals whose lowest mode was at 20i to 73i cm⁻¹, VASP's lay within 9 cm⁻¹ of it."}, "notes": ["The LO–TO splitting is from Born charges and ε∞ found by perturbation theory in our DFT code with PBEsol+U, on the crystal as relaxed in PBEsol+U, with a U of 3.9 eV on Mn, so the longitudinal modes and the highest frequency are less sure than the rest.", "The optical frequencies at Γ are without the shift of the longitudinal modes.", "The zone's boundary is listed only where a wave doubles the cell.", "The dispersion's lines are in the reciprocal axes of the conventional cell, and run from Γ up to the wave that doubles the primitive cell. A point with * is interpolated, which is least sure for the lowest branches, and can make a real mode imaginary. At ζ = 0 the longitudinal modes have their shift for that direction. On a superlattice under 10 Å across, a low mode with * can be off by half or more, as one was in our test of HfVGe. Here the interpolation may well make the lowest modes too soft.", "Wavevectors q are in the reciprocal axes of the conventional cell. After ≡ comes the shortest equivalent one.", "The remaining notes are on the crystal's structure and ground state.", "In our tests on oxides of divalent Mn or Ni, the gap in r²SCAN with a U was mostly too narrow, by up to 1.8 eV.", "r²SCAN+U can choose the wrong magnetic order, or give one to a crystal that really has none."], "caution": "Some of these results are doubtful; see the notes after them.", "values": {"has_imaginary_modes": null, "highest_frequency_cm-1": 1123, "optical_frequencies_at_gamma_cm-1": [63, 123, 127, 150, 156, 170, 187, 190, 225, 266, 266, 297, 317, 334, 348, 363, 395, 412, 440, 461, 516, 542, 627, 822, 851, 863, 970, 1022, 1051, 1058], "highest_longitudinal_frequency_at_gamma_cm-1": 1119, "frequencies_at_zone_boundary_cm-1": {"q = (1, 0, 1/2) ≡ (0, 1, 1/2)": [8, 87, 96, 111, 122, 139, 142, 150, 152, 181, 184, 235, 270, 270, 287, 299, 340, 363, 374, 394, 407, 433, 441, 530, 544, 639, 825, 866, 876, 971, 1025, 1067, 1081], "q = (1/2, 1/2, 1/2)": [33, 82, 98, 116, 130, 134, 153, 165, 176, 193, 209, 231, 235, 263, 271, 296, 346, 364, 384, 396, 412, 439, 469, 529, 543, 631, 823, 856, 882, 979, 1039, 1065, 1084], "q = (1/2, 1/2, 0)": [48, 74, 95, 115, 121, 127, 145, 163, 172, 193, 220, 222, 233, 257, 294, 314, 335, 359, 374, 409, 419, 453, 488, 514, 549, 630, 825, 859, 884, 982, 1043, 1049, 1106], "q = (0, 0, 1/2)": [63, 101, 114, 121, 127, 132, 142, 177, 190, 208, 219, 220, 236, 244, 266, 285, 333, 356, 393, 402, 425, 431, 450, 530, 539, 633, 837, 852, 886, 966, 1024, 1054, 1123], "q = (1, 0, 0) ≡ (0, 1, 0)": [79, 99, 107, 114, 129, 145, 150, 163, 182, 192, 212, 231, 250, 262, 267, 299, 339, 352, 369, 407, 410, 447, 449, 514, 552, 637, 834, 866, 867, 971, 1026, 1062, 1100]}, "dispersion_cm-1": {"(ζ, 0, 0)": {"ζ = 0": [0, 0, 0, 63, 124, 127, 156, 156, 181, 187, 190, 226, 266, 266, 317, 322, 344, 358, 363, 409, 412, 461, 505, 520, 542, 635, 830, 851, 878, 988, 1050, 1058, 1090], "ζ = 1/2*": [56, 82, 90, 103, 124, 131, 147, 164, 168, 183, 199, 223, 252, 265, 298, 314, 334, 359, 373, 409, 419, 455, 486, 514, 550, 636, 830, 860, 875, 984, 1043, 1079, 1080], "ζ = 1": [79, 99, 107, 114, 129, 145, 150, 163, 182, 192, 212, 231, 250, 262, 267, 299, 339, 352, 369, 407, 410, 447, 449, 514, 552, 637, 834, 866, 867, 971, 1026, 1062, 1100]}, "(0, ζ, 0)": {"ζ = 0": [0, 0, 0, 73, 123, 129, 150, 157, 170, 189, 199, 225, 266, 297, 299, 318, 334, 348, 363, 395, 437, 440, 462, 516, 551, 627, 822, 863, 892, 970, 1022, 1051, 1116], "ζ = 1/2*": [42, 63, 75, 120, 124, 135, 147, 159, 173, 198, 213, 223, 238, 282, 295, 306, 338, 348, 368, 396, 423, 448, 454, 514, 552, 632, 827, 865, 880, 972, 1024, 1055, 1109], "ζ = 1": [79, 99, 107, 114, 129, 145, 150, 163, 182, 192, 212, 231, 250, 262, 267, 299, 339, 352, 369, 407, 410, 447, 449, 514, 552, 637, 834, 866, 867, 971, 1026, 1062, 1100]}, "(0, 0, ζ)": {"ζ = 0": [0, 0, 0, 63, 126, 127, 153, 156, 179, 187, 190, 264, 266, 291, 302, 317, 344, 352, 363, 396, 412, 440, 461, 520, 542, 628, 825, 851, 898, 972, 1023, 1058, 1118], "ζ = 1/4*": [50, 60, 79, 105, 128, 130, 150, 153, 181, 187, 208, 245, 248, 281, 292, 296, 335, 356, 376, 400, 421, 435, 456, 525, 541, 630, 831, 851, 892, 970, 1023, 1056, 1120], "ζ = 1/2": [63, 101, 114, 121, 127, 132, 142, 177, 190, 208, 219, 220, 236, 244, 266, 285, 333, 356, 393, 402, 425, 431, 450, 530, 539, 633, 837, 852, 886, 966, 1024, 1054, 1123]}}, "density_of_states": {"bin_width_cm-1": 100, "percent_of_modes": [8, 23, 16, 12, 11, 6, 3, 0, 9, 3, 8, 1], "percent_imaginary": "<0.1"}, "mean_frequency_cm-1": null, "zero_point_energy_meV_per_atom": null, "vibrational_entropy_J_per_K_mol_atoms": null, "isochoric_heat_capacity_J_per_K_mol_atoms": null}, "structure": {"cell": {"a": 6.672, "b": 8.681, "c": 4.696, "beta": 102.37}, "sites": [["Mn", "4b", 0, 0.1928, 0], ["As", "2a", 0.2756, 0, 0.5939], ["P", "2a", 0.7252, 0, 0.4122], ["O", "2a", 0.131, 0, 0.2576], ["O", "2a", 0.5264, 0, 0.5435], ["O", "2a", 0.8972, 0, 0.6876], ["O", "4b", 0.2263, 0.3546, 0.2288], ["O", "4b", 0.265, 0.162, 0.7825]], "relaxed_in": "r²SCAN+U (U = 1.7 eV on Mn)", "starting_structure": "a calculated one from the Open Quantum Materials Database"}, "ground_state": {"method": "r²SCAN+U", "program": "our DFT code", "energy_above_hull_meV_per_atom": 5, "magnetic_order": "antiferromagnetic"}, "notes_on_the_results": {"notes": ["The force constants are from frozen waves at 6 distinct wavevectors, on a superlattice that is at least 9 Å across. One more wave was calculated, where the interpolation was imaginary.", "It isn't settled whether any mode is imaginary. The lowest calculated mode is 12i cm⁻¹ at q = (2/3, 0, 1/3). That mode's stiffness is within the calculation's noise of zero. It has 75% of its kinetic energy on O and 11% on As. O moves furthest.", "The sums over the modes don't count as values, since they need every mode to be real, which is in doubt. With every imaginary mode taken as a real one of the same size, the sums over the zone give a mean frequency of 425 cm⁻¹, a zero-point energy of 79.1 meV per atom, and at 298 K an entropy of 19.5 and a heat capacity of 17.6 J/(K·mol of atoms). The lowest gap in the spectrum runs from 530 to 539 cm⁻¹.", "The forces are those of its calculated antiferromagnetic order at 0 K."]}, "run_times": {"this_property": ["Our DFT code, r²SCAN+U single point, 201 runs (spin-polarised): from 14 s (22 atoms, 64 k-points) to 96 s (66 atoms, 24 k-points) on 16 vCPUs, summing to 2.3 h.", "Our DFT code, PBEsol+U single point (22 atoms, 40 k-points, spin-polarised): 25 s on 4 vCPUs (Intel Xeon).", "Our DFT code, PBEsol+U single point (22 atoms, 144 k-points, spin-polarised): 27 s on 16 vCPUs (Intel Xeon).", "Our DFT code, PBEsol+U relaxation (22 atoms, 40 k-points, spin-polarised, 7 steps): 22 s on 16 vCPUs (Intel Xeon).", "Our DFT code, PBEsol+U single point with band energies, 3 runs (22 atoms, 144 k-points, spin-polarised): from 33 s (bands at 22 k-points) to 48 s (bands at 101 k-points) on 16 vCPUs (Intel Xeon), summing to 2.1 min.", "Our DFT code, PBEsol+U DFPT permittivity and Born charges with their ground state (22 atoms, 63 k-points, further k-points of its own for the field's response, spin-polarised): 51 s on 16 vCPUs (Intel Xeon).", "phonopy, phonon spectrum and thermal properties from given force constants (11 atoms): 4 s on 4 vCPUs (AMD EPYC).", "phonopy, phonon density of states from given force constants (11 atoms): 3 s on 4 vCPUs (AMD EPYC).", "phonopy, phonon dispersion from given force constants (11 atoms): 2 s on 4 vCPUs (AMD EPYC).", "Together these used 37 vCPU-hours."]}}